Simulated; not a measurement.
{"formula": "Nb2NiAl3", "space_group": "P6_3/mmc", "property": "surface energy and work function", "of": {"face": "(1 0 -1 1)", "terminations": ["2 Al, with Ni at 0.32 Å beneath it as cut", "Nb, with NbAl at 0.66 Å beneath it as cut"]}, "method": {"name": "r²SCAN on a slab", "program": "dft", "known_error": "In our r²SCAN tests, work functions were 0.2 eV too low on average and up to 0.7 (37 faces of 16 crystals), and five elements' mean surface energies within 21% of measurement; compounds' are untested."}, "notes": ["The slab has no spin, so any moment that Ni would take up at the face is left out.", "The surface stress is rough: in our test on one face of a metal, it went from 0.8 to 1.9 N/m with the mesh and the thickness.", "The cut breaks 30.5 Nb–Al (2.89 to 2.92 Å), 10.9 Nb–Ni (3.01 Å), 8.7 Al–Al (2.55 to 2.58 Å), 6.5 Nb–Nb (3.15 Å) and 6.5 Ni–Al (2.45 Å) bonds per nm², for the two new faces together.", "The slab's two sides differ, so its energy and stress are their means, and any pair of numbers is in the order of the terminations.", "The slab is bare and stoichiometric. A learned potential (PET-OMat) chose its cut and starting positions, from which r²SCAN relaxed it, with its middle held. A reconstruction may have been missed, and no other thickness was tried."], "values": {"mean_surface_energy_J_per_m2": 2.44, "work_function_eV": [4.67, 3.89], "mean_tensile_surface_stress_averaged_over_directions_N_per_m": 2.4, "outer_atoms_move_out_from_slab_middle_A": [{"Al": 0.03}, {"Nb": -0.32}]}, "structure": {"cell": {"a": 5.127, "c": 7.791}, "sites": [["Nb", "4f", "1/3", "2/3", 0.0699], ["Ni", "2a", 0, 0, 0], ["Al", "6h", 0.8324, 0.6648, 0.25]], "relaxed_in": "r²SCAN", "starting_structure": "a calculated one from the Open Quantum Materials Database", "slab": {"atoms": 36, "thickness_A": 11.6, "surface_cell": {"a": 5.13, "b": 9.33, "gamma": 74.0}}}, "ground_state": {"method": "r²SCAN", "program": "dft", "energy_above_hull_meV_per_atom": 0, "magnetic_order": "none"}, "notes_on_the_results": {"notes": ["Another cut of this face gives 2.45 J/m², as the mean of its two sides.", "Another cut of this face gives 2.51 J/m²."]}, "run_times": {"this_property": ["The learned potential PET-OMat, first guess at the structure, which DFT may not use (12 atoms): 8 s on 4 vCPUs (AMD EPYC).", "The learned potential PET-OMat, screening and relaxations of candidate slabs, 3 runs (at most 112 atoms): from 63 s (1 face) to 1.8 min (12 faces) on 16 vCPUs, summing to 4.0 min.", "r²SCAN relaxation in a fixed cell, 5 runs (cell with vacuum): from 10 s (24 atoms, 64 k-points, 5 steps) to 3.9 min (72 atoms, 16 k-points, 7 steps) on 16 vCPUs, summing to 7.3 min.", "r²SCAN single point, 6 runs: from 21 s (24 atoms, 121 k-points, cell with vacuum) to 2.9 min (72 atoms, 36 k-points, cell with vacuum) on 16 vCPUs (Intel Xeon), summing to 11 min.", "r²SCAN single point, 3 runs (12 atoms): from 23 s (1,089 k-points) to 2.3 min (1,122 k-points) on 4 vCPUs (Intel Xeon), summing to 3.8 min.", "Together these used 6.1 vCPU-hours.", "These runs were for 5 cuts of its faces together."]}}